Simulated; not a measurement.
{"formula": "YMg14Sb", "space_group": "Amm2", "property": "plasma frequency and Fermi velocity", "method": {"name": "r²SCAN", "program": "The DFT code and BoltzTraP2 26.3.1", "known_error": "In our tests on 28 metals, its plasma frequencies missed the measured ones by 13% in the median and were mostly too high, most of all in the magnets Fe and FeSn, at 1.7 and 2.6 times the measured."}, "notes": ["BoltzTraP2 interpolated the bands from 1745 irreducible k-points. The sums over the Fermi surface are at 300 K, without spin–orbit coupling. The plasma frequency is Drude's, unscreened. All electrons are taken to have one mean free path λ, which isn't calculated. Correlations that make electrons heavier are left out."], "caution": "The crystal's structure or ground state is in some doubt; see the notes after the results.", "structure": {"cell": {"a": 10.48, "b": 6.285, "c": 11.304}, "sites": [["Y", "2a", 0, 0, 0], ["Mg", "2b", 0.5, 0, 0.0014], ["Mg", "2b", 0.5, 0, 0.4994], ["Mg", "4c", 0.2452, 0, 0.3385], ["Mg", "4c", 0.2567, 0, 0.8374], ["Mg", "4d", 0, 0.2455, 0.7502], ["Mg", "4e", 0.5, 0.2473, 0.2522], ["Mg", "8f", 0.2589, 0.2484, 0.09], ["Sb", "2a", 0, 0, 0.5075]], "relaxed_in": "r²SCAN", "starting_structure": "a calculated one from the Materials Project"}, "values": {"plasma_frequency_eV": 3.89, "rms_fermi_velocity_1e5_m_per_s": 5.79, "resistivity_times_mean_free_path_1e-16_ohm_m2": 20.5, "lowest_plasma_frequency_eV": 3.1, "highest_plasma_frequency_eV": 4.33, "resistivity_times_mean_free_path_along_best_axis_1e-16_ohm_m2": 16.8, "resistivity_times_mean_free_path_along_worst_axis_1e-16_ohm_m2": 28.6}, "ground_state": {"method": "r²SCAN", "program": "dft", "energy_above_hull_meV_per_atom": 102, "magnetic_order": "none"}, "notes_on_the_results": {"notes": ["The plasma frequency is 4.33 eV along b, 4.12 along c and 3.10 along a, with a root mean square of 3.89. On their own k-mesh, these sums have 0.40 states per eV and atom at the Fermi level.", "The resistivity times λ is 16.8 × 10⁻¹⁶ Ω m² along b, 19.3 along c and 28.6 along a, with a harmonic mean of 20.5.", "The remaining notes are on the crystal's structure and ground state.", "Learned potentials relaxed some other structures of this formula and put them higher, and DFT didn't calculate them, so one may still be lower."]}, "run_times": {"this_property": ["r²SCAN single point with band energies, 9 runs (16 atoms, 120 k-points): from 16 s (bands at 52 k-points) to 2.5 min (bands at 740 k-points) on 16 vCPUs, summing to 11 min.", "BoltzTraP2, band interpolation and Boltzmann transport, 5 runs (16 atoms, 9 bands): from 5 s (52 irreducible k-points) to 20 s (1,745 irreducible k-points) on 4 vCPUs, summing to 43 s.", "Together these used 2.9 vCPU-hours."]}}